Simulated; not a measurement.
{"material": "amorphous SiO₂/largely crystalline HfO₂ with an oxide layer of 50% Ac and 50% Tl, at 3.6×10¹⁴ cations/cm²", "family": "thinner and thicker dipole layers between amorphous silica and largely crystalline hafnia", "design": {"dopant": "Ac", "codopant": "Tl", "share": 50, "cations": 4}, "added_cations_1e14_per_cm2": {"Ac": 1.81, "Tl": 1.81}, "method": "Learned potentials made this structure. NEP89 quenched the two films, and PET-MAD relaxed them, and then, with every mass set to 25 u, melted the middle of the stack at 5000 K, held it at 3200 K for 4.5 ps, cooled it to 1400 K in 9 ps and then to 100 K, and relaxed it. r²SCAN at 500 eV (PAW, Γ point, dipole correction) then relaxed it for up to 12 steps, towards 0.12 eV/Å. Atoms tagged 0 stayed where the potentials put them, and those tagged 2 moved as one body. The undoped stacks' and crystalline oxides' values were calculated beforehand in the DFT code, with the same PAW files. A threshold shift is the vacuum step of a blank, which is the same stack with a layer of HfO₂, less this stack's. The blank's layer has as many cations as this one. What HSE06 adds to the blank is taken from a blank with eight. No cell was tested for whether bonds still join the silica to the hafnia.", "check_against_measurements": "At this dose the method failed its check. With La, Al and Y, mean shifts from the blank were 0.165 V off, where predicting no shift gives 0.166, though the three came out in the measured order. From the stack with no layer, which wasn't the check's zero, they were 0.05 V off. The measured values were interpolated or scaled from other doses, and the other elements and quantities are unchecked at this one. No measured shift was compared for Ac. No measured shift was compared for Tl.", "limits": "There is no silicon channel, gate metal or fixed charge, and the layer was put at the interface by hand. The potentials have no explicit long-range electrostatics. PET-MAD's energies favour large dipoles more than r²SCAN's do, so it probably exaggerates differences between layers. The slab's free faces can set its gap. The melt's height is fixed by an assumed volume for each oxide, which the added thickness mostly repeats.", "note": "This is one small glass. Its step scatters from glass to glass by 0.6 to 1.2 V, depending on the layer, so only the mean of many is a prediction. A state's shares are as the DFT code divides it among the atoms, and another division would give other shares.", "zero_of_the_shifts": "The blank only adds HfO₂ to HfO₂, which should shift nothing, yet its vacuum step lies 0.21 ± 0.05 V from that of the stack with no layer, for an unknown cause. So the zero of these shifts is unsure by about that much, and those from the blank were mostly more negative than the measured ones.", "threshold_shift_of_all_cells_V": {"mean": -0.551, "standard_error": 0.073, "cells": 127, "mean_from_the_stack_with_no_layer": -0.332}, "r2SCAN": {"vacuum_step_hafnia_less_silica_eV": -1.939, "slab_gap_eV": 3.738, "highest_filled_state_shares": {"O": 0.93, "Si": 0.04, "Hf": 0.0, "Tl": 0.0, "Ac": 0.02}, "lowest_empty_state_shares": {"O": 0.4, "Si": 0.0, "Hf": 0.59, "Tl": 0.0, "Ac": 0.0}, "threshold_shift_V": 0.75, "largest_force_left_eV_per_angstrom": 0.117, "dopants": {"Ac": {"effective_coordination_number": 5.82, "oxygen_bond_angstrom": 2.522, "share_of_its_oxygens_on_Si": 0.77, "share_of_its_oxygens_on_Hf": 0.69}, "Tl": {"effective_coordination_number": 4.0, "oxygen_bond_angstrom": 2.731, "share_of_its_oxygens_on_Si": 0.78, "share_of_its_oxygens_on_Hf": 0.67}}, "Si_O_Si_bridges": 40, "oxygens_on_one_Si": 16, "O_O_bonds": 0}, "structure_from_the_learned_potentials": {"cell_angstrom": [10.5, 10.5, 28.0], "elements": "O O Si O O O O O O O Si O O O Si Si O O Si Si O O Si Si O O Si O Si Si O Si Si Si Si Si O Si Si O Si O Si O O O O O Si O O O O O O Si O O O O O O O Si O O Si O O O O O O Hf Hf Hf O O O Hf O O O O O Hf O O O Hf Hf Hf O O O Hf O O O O O Hf O O O O O O O Hf O O O O Hf O Hf O O Hf Hf O O O Hf O O O O O Hf O Hf Hf Hf Hf O Hf O O O Hf O Hf Tl O O Ac O Ac Tl O", "tags": "10100010110100101111011010000011100011111111101011110000100000100001011122112221211122111112122221211212212122121111121221112222222111121112222111111111", "positions_angstrom": [[8.611, 8.728, 10.104], [10.096, 2.97, 6.077], [9.298, 8.793, 11.606], [10.276, 7.886, 8.2], [8.275, 9.634, 7.557], [0.673, 5.413, 7.318], [8.137, 4.606, 10.462], [6.567, 9.819, 5.412], [1.352, 6.463, 9.756], [9.952, 10.336, 11.718], [7.968, 6.648, 6.426], [9.623, 2.173, 13.185], [10.433, 0.871, 7.621], [6.603, 4.826, 8.418], [4.208, 7.34, 15.822], [10.237, 1.318, 6.066], [7.253, 4.536, 15.308], [1.768, 3.825, 19.135], [6.361, 0.441, 12.796], [0.768, 6.15, 11.226], [8.426, 7.992, 5.57], [5.311, 1.787, 12.729], [7.87, 5.706, 14.362], [3.906, 7.888, 7.976], [2.756, 8.874, 11.762], [9.047, 0.356, 5.442], [1.273, 0.52, 8.452], [5.052, 3.951, 6.596], [8.095, 9.594, 5.944], [8.754, 8.41, 8.508], [5.862, 3.588, 10.784], [2.858, 9.503, 10.32], [3.313, 1.903, 9.759], [2.573, 0.771, 5.912], [4.541, 2.48, 7.047], [5.128, 10.182, 6.077], [3.698, 0.406, 10.22], [9.202, 1.296, 11.868], [9.935, 3.51, 14.088], [5.152, 8.084, 14.715], [6.598, 4.886, 10.053], [1.039, 3.764, 14.024], [4.787, 3.122, 11.859], [3.39, 2.803, 11.1], [1.921, 5.963, 12.358], [2.347, 10.496, 7.348], [5.829, 9.496, 12.386], [4.578, 6.407, 7.827], [9.485, 3.811, 10.109], [0.072, 4.684, 10.965], [5.936, 6.213, 10.591], [9.529, 2.262, 10.614], [7.896, 7.128, 7.995], [5.435, 1.147, 6.759], [3.135, 2.264, 6.251], [9.962, 4.317, 7.039], [8.452, 8.718, 12.984], [4.354, 2.448, 8.653], [2.32, 7.533, 7.737], [6.473, 6.124, 6.069], [8.878, 5.3, 6.316], [1.109, 0.936, 5.232], [3.9, 8.471, 9.5], [0.96, 6.769, 8.212], [9.624, 3.639, 8.486], [4.681, 8.892, 6.962], [5.628, 5.337, 7.219], [1.806, 1.897, 9.155], [3.78, 10.468, 5.153], [9.151, 4.901, 13.669], [4.409, 4.24, 12.981], [1.406, 9.843, 9.582], [5.741, 5.661, 20.837], [6.996, 2.159, 22.418], [2.717, 4.832, 13.957], [5.832, 1.959, 18.69], [8.464, 5.663, 21.023], [5.742, 2.16, 20.836], [5.704, 0.41, 22.793], [0.926, 5.787, 18.639], [5.702, 7.416, 22.792], [9.819, 0.516, 19.21], [9.962, 5.658, 17.246], [4.999, 6.303, 16.797], [0.449, 3.912, 22.784], [9.58, 7.411, 21.311], [1.681, 7.762, 18.778], [3.544, 3.762, 15.466], [4.751, 4.038, 19.006], [3.131, 9.087, 18.515], [0.651, 2.076, 18.766], [6.998, 9.158, 22.418], [4.538, 0.071, 19.095], [3.216, 2.162, 21.032], [5.744, 9.156, 20.834], [9.579, 3.911, 21.31], [0.45, 0.411, 22.785], [8.374, 6.975, 15.331], [8.466, 9.16, 21.024], [4.514, 2.076, 17.227], [9.796, 8.769, 16.992], [4.328, 7.414, 21.322], [6.715, 0.271, 14.398], [8.146, 7.41, 22.841], [2.891, 3.912, 22.844], [4.539, 7.651, 19.174], [5.703, 3.914, 22.793], [2.385, 5.544, 17.361], [8.143, 3.911, 22.836], [1.741, 9.16, 22.418], [9.644, 3.451, 18.86], [0.449, 7.411, 22.785], [7.431, 5.398, 17.857], [1.586, 2.417, 17.048], [5.702, 5.942, 18.64], [7.613, 1.002, 11.932], [8.659, 3.967, 17.153], [0.492, 5.655, 20.828], [3.581, 8.59, 16.683], [1.742, 5.659, 22.416], [6.998, 5.661, 22.418], [9.735, 7.367, 19.206], [7.097, 0.434, 18.841], [9.561, 3.077, 15.602], [9.579, 0.412, 21.312], [3.214, 9.164, 21.032], [2.89, 0.412, 22.847], [3.214, 5.663, 21.03], [0.489, 2.159, 20.83], [8.145, 0.41, 22.839], [4.33, 0.412, 21.323], [7.101, 2.701, 17.37], [7.076, 8.569, 14.559], [0.103, 9.225, 18.692], [6.25, 9.241, 18.646], [4.33, 3.914, 21.321], [3.137, 6.582, 14.822], [3.098, 3.7, 17.5], [6.992, 8.737, 16.728], [0.491, 9.157, 20.83], [8.462, 2.16, 21.024], [1.743, 2.161, 22.416], [2.888, 7.412, 22.845], [8.517, 7.258, 17.435], [0.766, 8.149, 14.205], [7.13, 7.514, 19.015], [1.71, 0.007, 18.425], [5.772, 2.687, 15.239], [6.842, 6.564, 13.477], [4.71, 7.415, 12.111], [1.673, 1.236, 15.051], [10.334, 7.478, 11.66]]}, "structure_after_r2SCAN": {"cell_angstrom": [10.5, 10.5, 28.0], "elements": "O O Si O O O O O O O Si O O O Si Si O O Si Si O O Si Si O O Si O Si Si O Si Si Si Si Si O Si Si O Si O Si O O O O O Si O O O O O O Si O O O O O O O Si O O Si O O O O O O Hf Hf Hf O O O Hf O O O O O Hf O O O Hf Hf Hf O O O Hf O O O O O Hf O O O O O O O Hf O O O O Hf O Hf O O Hf Hf O O O Hf O O O O O Hf O Hf Hf Hf Hf O Hf O O O Hf O Hf Tl O O Ac O Ac Tl O", "tags": "10100010110100101111011010000011100011111111101011110000100000100001011122112221211122111112122221211212212122121111121221112222222111121112222111111111", "positions_angstrom": [[8.582, 8.722, 10.091], [10.096, 2.97, 6.077], [9.314, 8.782, 11.562], [10.276, 7.886, 8.2], [8.275, 9.634, 7.557], [0.673, 5.413, 7.318], [8.14, 4.643, 10.451], [6.567, 9.819, 5.412], [1.359, 6.426, 9.734], [9.97, 10.324, 11.652], [7.968, 6.648, 6.426], [9.6, 2.112, 13.127], [10.433, 0.871, 7.621], [6.603, 4.826, 8.418], [4.171, 7.31, 15.658], [10.237, 1.318, 6.066], [7.235, 4.49, 15.162], [1.678, 3.76, 18.974], [6.36, 0.381, 12.694], [0.747, 6.122, 11.186], [8.426, 7.992, 5.57], [5.279, 1.695, 12.61], [7.848, 5.665, 14.217], [3.906, 7.888, 7.976], [2.692, 8.909, 11.773], [9.047, 0.356, 5.442], [1.273, 0.52, 8.452], [5.052, 3.951, 6.596], [8.095, 9.594, 5.944], [8.754, 8.41, 8.508], [5.925, 3.504, 10.753], [2.832, 9.516, 10.322], [3.295, 1.909, 9.737], [2.573, 0.771, 5.912], [4.541, 2.48, 7.047], [5.128, 10.182, 6.077], [3.669, 0.419, 10.223], [9.187, 1.26, 11.796], [9.917, 3.475, 13.983], [5.123, 8.059, 14.582], [6.589, 4.849, 10.042], [1.02, 3.719, 13.889], [4.807, 3.076, 11.794], [3.384, 2.841, 11.057], [1.922, 5.949, 12.29], [2.347, 10.496, 7.348], [5.894, 9.401, 12.336], [4.578, 6.407, 7.827], [9.462, 3.808, 10.097], [0.062, 4.659, 10.949], [5.845, 6.13, 10.559], [9.491, 2.255, 10.567], [7.896, 7.128, 7.995], [5.435, 1.147, 6.759], [3.135, 2.264, 6.251], [9.962, 4.317, 7.039], [8.51, 8.716, 12.952], [4.354, 2.448, 8.653], [2.32, 7.533, 7.737], [6.473, 6.124, 6.069], [8.878, 5.3, 6.316], [1.109, 0.936, 5.232], [3.871, 8.478, 9.504], [0.96, 6.769, 8.212], [9.624, 3.639, 8.486], [4.681, 8.892, 6.962], [5.628, 5.337, 7.219], [1.792, 1.908, 9.136], [3.78, 10.468, 5.153], [9.13, 4.854, 13.533], [4.456, 4.181, 12.938], [1.389, 9.845, 9.575], [5.636, 5.609, 20.647], [6.891, 2.107, 22.229], [2.705, 4.766, 13.832], [5.744, 1.9, 18.516], [8.359, 5.611, 20.834], [5.637, 2.108, 20.646], [5.599, 0.358, 22.603], [0.84, 5.732, 18.45], [5.597, 7.364, 22.603], [9.72, 0.468, 19.032], [9.879, 5.621, 17.082], [4.937, 6.275, 16.641], [0.344, 3.86, 22.595], [9.475, 7.36, 21.122], [1.584, 7.708, 18.588], [3.459, 3.69, 15.343], [4.655, 3.979, 18.843], [3.028, 9.038, 18.336], [0.532, 2.034, 18.574], [6.893, 9.106, 22.229], [4.426, 0.023, 18.928], [3.111, 2.11, 20.843], [5.639, 9.105, 20.645], [9.473, 3.86, 21.121], [0.345, 0.359, 22.596], [8.326, 6.921, 15.194], [8.361, 9.109, 20.835], [4.428, 1.989, 17.066], [9.69, 8.747, 16.815], [4.223, 7.362, 21.133], [6.709, 0.254, 14.294], [8.04, 7.358, 22.652], [2.785, 3.86, 22.655], [4.428, 7.588, 18.999], [5.597, 3.862, 22.604], [2.298, 5.47, 17.189], [8.038, 3.86, 22.647], [1.636, 9.108, 22.228], [9.547, 3.431, 18.708], [0.343, 7.359, 22.596], [7.34, 5.378, 17.693], [1.512, 2.333, 16.881], [5.616, 5.889, 18.472], [7.603, 0.947, 11.828], [8.56, 3.949, 16.982], [0.387, 5.604, 20.639], [3.513, 8.548, 16.513], [1.637, 5.607, 22.227], [6.892, 5.61, 22.228], [9.631, 7.337, 19.029], [6.991, 0.36, 18.656], [9.548, 3.061, 15.502], [9.474, 0.36, 21.123], [3.109, 9.112, 20.843], [2.784, 0.36, 22.658], [3.109, 5.611, 20.841], [0.384, 2.108, 20.641], [8.04, 0.358, 22.65], [4.225, 0.36, 21.134], [7.024, 2.674, 17.241], [7.058, 8.538, 14.396], [0.011, 9.184, 18.499], [6.129, 9.181, 18.44], [4.225, 3.862, 21.132], [3.136, 6.538, 14.644], [3.006, 3.615, 17.35], [6.914, 8.696, 16.566], [0.386, 9.105, 20.641], [8.357, 2.109, 20.834], [1.638, 2.109, 22.227], [2.783, 7.36, 22.656], [8.427, 7.23, 17.268], [0.982, 8.311, 13.968], [7.019, 7.477, 18.854], [1.613, -0.051, 18.232], [5.714, 2.617, 15.078], [6.833, 6.532, 13.325], [4.619, 7.34, 12.067], [1.776, 1.23, 14.822], [10.335, 7.457, 11.601]]}, "run_times": ["melt and quench of 2 cells with the learned potential PET-MAD, 64 runs (152 atoms): 2,760 to 8,044 s each on 4 vCPUs (AMD EPYC).", "r²SCAN relaxation, 127 runs (152 atoms): 263 to 1,882 s each on 16 vCPUs (AMD EPYC, Intel Xeon).", "HSE06 single point, 4 runs (152 atoms): 665 to 1,235 s each on 16 vCPUs (AMD EPYC, Intel Xeon)."]}